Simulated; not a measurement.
{"formula": "ZnZrNb2O8", "space_group": "P2", "property": "point defect", "of": {"defect": "Nb vacancy", "site": ["Nb", "1d", 0.5, 0.8899, 0.5]}, "method": {"name": "HSE06 supercell at one k-point, with the atoms held where r²SCAN left them after a search in PBEsol, and corrected for its size", "program": "VASP 6.6.1, with our DFT code for the band gap and the permittivities, and pydefect 0.10.1 for the correction"}, "notes": ["Each charge's spin was chosen at a k-point that splits degenerate levels, and in PBEsol unless another came close there, so a higher one may be the true one. Only the nearest neighbours are listed, so longer bonds may be left out.", "In such a compound of Nb, HSE06's gap may be too wide as well as too narrow, and the levels' depths err with it.", "The remaining notes are on the crystal's structure and ground state.", "In a wide-gap oxide of Ti, V, Nb, Ta, Mo or W, the gap in r²SCAN is typically 0 to 15% below the measured edge of absorption, by our tests."], "caution": "Some of these results are doubtful; see the notes after them.", "structure": {"cell": {"a": 4.822, "b": 5.733, "c": 5.06, "beta": 91.12}, "sites": [["Zn", "1a", 0, 0, 0], ["Zr", "1b", 0, 0.3766, 0.5], ["Nb", "1c", 0.5, 0.5244, 0], ["Nb", "1d", 0.5, 0.8899, 0.5], ["O", "2e", 0.233, 0.0843, 0.3406], ["O", "2e", 0.2424, 0.3191, 0.838], ["O", "2e", 0.2771, 0.5901, 0.3168], ["O", "2e", 0.285, 0.8039, 0.8114]], "relaxed_in": "r²SCAN", "starting_structure": "a calculated one from the Materials Project"}, "values": {"host_band_gap_eV": 4.86, "stable_charges": [3, 0, -1, -5], "further_charges_may_be_stable": true, "transition_levels": [{"charges": "+3/0", "above_valence_band_eV": 1.0, "below_conduction_band_eV": 3.86}, {"charges": "0/-1", "above_valence_band_eV": 1.94, "below_conduction_band_eV": 2.91}, {"charges": "-1/-5", "above_valence_band_eV": 2.3, "below_conduction_band_eV": 2.56}]}, "ground_state": {"method": "r²SCAN", "program": "our DFT code", "energy_above_hull_meV_per_atom": 17, "magnetic_order": "none"}, "notes_on_the_results": {"notes": ["Charges from +3 to −5 were calculated, in a supercell of 96 atoms whose images lie 11.2 Å apart. There, at one mean-value k-point, away from Γ, VASP relaxed 89 defect structures with PBEsol, and then, with r²SCAN, the best at each charge that the defect held. A relaxation stops, often at its first step in the second functional, once it is predicted to gain under 4 meV more in the first or 8 meV in the second, and that gain is counted. One that runs out of steps may have up to 50 meV left. The size correction (after Kumagai and Oba) uses a static permittivity of 22 to 45 by axis. Of two sites it is on the one that is lowest at a charge of −5, by 0.43 eV in PBEsol. Its other charges were started only there, and on another site its levels may differ.", "VASP then ran HSE06 on ten of the defect's structures and on the perfect cell, with the atoms held. Those are the states that were stable in r²SCAN or might become so, and the hybrid hasn't tested any other charge. The valence-band top is the perfect cell's highest level, moved by r²SCAN's step from its k-point to the true top, and the gap of 4.9 eV is HSE06's by our DFT code.", "As the Fermi level rises through the gap, the defect's charge goes from +3 to 0, then −1, then −5. (+3/0) lies 1.00 eV above the valence-band top and 3.86 eV below the conduction-band bottom. It takes more than one electron at once (negative U), and there the charge +2 lies 0.15 eV higher and +1 lies 0.30 eV higher. (0/−1) lies 1.94 eV above the valence-band top and 2.91 eV below the conduction-band bottom. (−1/−5) lies 2.30 eV above the valence-band top and 2.56 eV below the conduction-band bottom. It takes more than one electron at once (negative U), and there the charge −2 lies 0.27 eV higher, −3 lies 1.05 eV higher and −4 lies 0.31 eV higher.", "Counting from the valence-band top, the study from r²SCAN's energies, in the same gap, has (+3/+2) at 0.89 eV; (+2/+1) at 1.07 eV; (+1/0) at 1.07 eV; (0/−1) at 1.84 eV; (−1/−5) at 2.25 eV.", "At a charge of −5, its 6 nearest O (at first 1.87 to 2.22 Å away) move by 0.1 to 0.5 Å outwards. At a charge of −1, with two unpaired electrons and 93% of the atoms' spin on two O, one O atom nearby moves 1.9 Å, into the empty site, and then has 1 O at 1.23 Å. At a charge of 0, with one unpaired electron and 95% of the atoms' spin on three O, one O atom nearby moves 2.0 Å, into the empty site, and then has 2 O at 1.34 to 1.38 Å. At a charge of +3, one O atom nearby moves 2.7 Å, into the empty site, and then has 2 O at 1.40 to 1.46 Å, while one other O atom moves 2.0 Å, and 5 atoms have between them formed 3 O–O bonds of 1.29 to 1.46 Å.", "At a charge of +3, HSE06 leaves a force of 1.9 eV/Å, net of any in the perfect cell, on an atom, so that state might gain up to some tenths of an eV by relaxing.", "At a charge of −3 or above, the vacancy's holes can bond the anions around it in many ways. So further starting structures brought those anions together, or moved one towards the empty site. The most promising new structures, if any, were also relaxed in r²SCAN, and count where it finds them clearly lower. A still lower one isn't ruled out. At a charge of −5 the correction for the cell's size is 2.1 eV. It takes the charge as a point, and hasn't been tested here at so high a charge, so what rests on that state is less sure than usual.", "The study in r²SCAN has these doubts, which the hybrid hasn't tested. With the Fermi level at the conduction-band bottom, Zr on Nb's site and a distant vacancy of Zr together cost 1.4 eV less, so there this vacancy may turn into such a pair."], "on_the_method": {"known_error": "This sort of defect wasn't checked systematically, but donors' levels deeper than 0.1 eV were 0.3 eV from measured ones on average, and anion vacancies' 0.5 eV."}}, "run_times": {"this_property": ["Our DFT code, r²SCAN single point (12 atoms, 72 k-points): 16 s on 4 vCPUs (Intel Xeon Platinum 8259CL).", "Our DFT code, HSE06 single point with band energies (12 atoms, 40 k-points, bands at 6 k-points): 50 s on 16 vCPUs (AMD EPYC).", "Our DFT code, r²SCAN single point with band energies (12 atoms, 144 k-points, bands at 4 k-points): 14 s on 4 vCPUs (AMD EPYC).", "Our DFT code, r²SCAN DFPT Γ-point phonons, permittivity and Born charges with their ground state (12 atoms, 72 k-points, further k-points of its own for the field's response): 29 s on 16 vCPUs (AMD EPYC).", "pydefect, finite-size charge corrections, 119 runs: 1 to 3 s each on 4 vCPUs, summing to 4.3 min.", "Its runs, timed or not, include those on the perfect crystal, and the semilocal search for the defect's structures."]}}